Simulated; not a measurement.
{"formula": "Rb8Ga5H15", "space_group": "Fd-3", "property": "Bader charges", "method": {"name": "r²SCAN, with Bader's analysis of the density", "program": "our DFT code", "known_error": "In our tests on over 100 crystals, our DFT code's and VASP's mean charges of an element differed by 0.01 e in the median, and by about 0.3 e at most, in perchlorates, where our DFT code's match a calculation with all the electrons."}, "notes": ["Sites are numbered by element in the order of the structure's list, and are given only where an element's atoms differ by 0.05 e or more.", "A Bader charge is not an oxidation state: in a salt it's usually smaller, and in an alloy it also counts how the atoms share the space.", "Our own script averages the atoms' charges, and gives any maximum of the density on a bond between two like atoms of a non-metal or metalloid to those atoms.", "The remaining notes are on the crystal's structure and ground state.", "The gap in r²SCAN is typically 20 to 30% too narrow, by our tests."], "structure": {"origin_choice": 2, "cell": {"a": 16.66}, "sites": [["Rb", "16c", 0, 0, 0], ["Rb", "48f", 0.4514, 0.125, 0.125], ["Ga", "8a", 0.125, 0.125, 0.125], ["Ga", "32e", 0.2101, 0.2101, 0.2101], ["H", "8b", 0.625, 0.625, 0.625], ["H", "16d", 0.5, 0.5, 0.5], ["H", "96g", 0.0286, 0.0688, 0.3031]], "relaxed_in": "r²SCAN", "starting_structure": "a measured one, of the deuterated compound, from the Crystallography Open Database"}, "values": {"mean_charges_e": {"Rb": 0.81, "Ga": 0.42, "H": -0.57}, "charges_of_unlike_sites_e": {"Ga1": -0.21, "Ga2": 0.58, "H1": -0.76, "H2": -0.78, "H3": -0.52}, "mean_basin_volumes_Å3": {"Rb": 30.5, "Ga": 20.2, "H": 15.5}}, "ground_state": {"method": "r²SCAN", "program": "our DFT code", "energy_above_hull_meV_per_atom": 9, "magnetic_order": "none"}, "run_times": {"this_property": ["Our DFT code, r²SCAN single point with Bader charges (56 atoms, 4×4×4 k-mesh): 22 s on 16 vCPUs (AMD EPYC)."]}}